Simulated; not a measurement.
{"formula": "HfPd2Zn", "space_group": "Fm-3m", "property": "optical response and colour of a metal", "method": {"name": "r²SCAN", "program": "dft", "known_error": "In our tests on 21 metals, its reflectance near 633 nm missed the measured one by 4 percentage points in the median, but by 19 to 28 in copper, TiN and AuAl₂, and in an earlier test by 38 in VN."}, "notes": ["The spectrum is that of independent particles, without local fields or spin–orbit coupling. The free electrons' damping isn't calculated, but taken as 0.1 eV. The transitions between bands are smeared by 0.1 eV, and their lifetimes, which would smooth peaks and dips, are left out.", "A reflectance is a flat surface's at normal incidence, and the colour is that of its mirror reflection in daylight. They and ε are means over polarisations. The film is free-standing and has that mean ε, and the sunlight is AM1.5G. The sphere is far smaller than the wavelength, and a value for a range is a mean over photon energy. The dip is the lowest clear local minimum from 390 to 750 nm, and its place is only rough.", "The lowest plasmon is taken as the first energy at which ε₁ rises through zero with an ε₂ under 2, or under 5 if that zero is sharp. The strongest peak of energy loss can lie far higher. Over 8 eV ε₁ often grazes zero, so the plasmon can be many eV wide, and another zero could have counted. Its energy hasn't been tested against measurement."], "structure": {"cell": {"a": 6.351}, "sites": [["Hf", "4a", 0, 0, 0], ["Pd", "8c", 0.25, 0.25, 0.25], ["Zn", "4b", 0.5, 0.5, 0.5]], "relaxed_in": "r²SCAN", "starting_structure": "a calculated one from the Open Quantum Materials Database"}, "values": {"unscreened_plasma_energy_of_free_electrons_eV": 5.69, "lowest_plasmon_eV": 12.89, "interband_onset_eV": null, "reflectance_percent": {"450 nm": 33, "550 nm": 30, "633 nm": 47, "650 nm": 57}, "permittivity_at_633_nm": {"ε1": -2.8, "ε2": 4.5}, "dip_in_reflectance": {"wavelength_nm": 520, "reflectance_percent": 29}, "interband_ε2": {"0.5 eV": 67, "0.75 eV": 62, "1 eV": 37, "1.25 eV": 12, "1.5 eV": 6.3, "2 eV": 4.3, "3 eV": 10, "5 eV": 8.7}, "plasmonic_quality_−ε1/ε2_at_633_nm": 0.62, "colour_CIELAB": {"L*": 64, "a*": 13, "b*": -1, "C*": 13}, "sunlight_absorbed_by_an_opaque_piece_percent": 37, "daylight_through_a_10_nm_film_percent": 55, "absorption_of_a_small_sphere_in_water_um2_per_um3": {"400 to 700 nm": 24, "700 to 1350 nm": 4.6}, "mean_interband_ε2_from_800_to_2500_nm": 35}, "ground_state": {"method": "r²SCAN", "program": "dft", "energy_above_hull_meV_per_atom": 21, "magnetic_order": "none"}, "notes_on_the_results": {"notes": ["The mean ε₁ first rises through zero at 2.11 eV, but with an ε₂ of 5.6 that is too damped to count as a plasmon. The lowest zero that is sharp, or has little loss, is the plasmon at 12.89 eV.", "Up to 8 eV, the mean ε₂ of the transitions between bands has local peaks of 14 at 3.8 eV and 11 at 5.4 eV. It is already over 1 at 0.3 eV, the lowest energy that is looked at, so no onset is given. A clear window, in which it stays under 1 just above the plasmon, is looked for only where the plasmon lies under 5 eV.", "Between 0.5 and 5 eV, a small sphere of it in water absorbs with its most prominent peak at 1.93 eV, where its cross-section for each volume is 47 μm² per μm³ and ε is −3.5 + 4.4i. The sphere's plasmon needs ε₁ near −3.5 and a small ε₂.", "The remaining notes are on the crystal's structure and ground state.", "The crystal lies 21 meV per atom above another structure of this formula, one from OQMD in space group Pmmn."]}, "run_times": {"this_property": ["r²SCAN single point with independent-particle optics (4 atoms, 1,024 k-points, 73 bands, k·p interpolation between the k-points): 53 s on 4 vCPUs (Intel Xeon)."]}}